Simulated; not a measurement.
{"formula": "MnRhTeO6", "space_group": "P-31c", "property": "magnetic ground state among collinear orders", "method": {"name": "r²SCAN+U (U = 1.7 eV on Mn)", "program": "dft", "known_error": "On oxides and halides with a U in our tests, it told rightly whether a magnet has a net moment or is an antiferromagnet in 158 of 184, missed measured ordered moments by 0.3 μB on average, and gave an order to 10 of 11 that really have none. Its competing phases and elements may have used one too. Put on one zero, their energies agreed within 0.13 meV per atom in nine of ten, but about one magnetic run in fifty ended in another state."}, "notes": ["The moments are spins alone, and a site's is that within a sphere whose radius is about 0.4 of its atom's shortest bond. That holds only a third to three quarters of a 4d or 5d ion's spin.", "The values with spin–orbit coupling rest on a further run, with no atom moved and the spins started along c. All the others leave it out.", "The polarisation is averaged over about 0.1 eV.", "The magnetic orders were compared without spin–orbit coupling, which is strong on Rh, and can change which is lowest."], "caution": "Some of these results are doubtful; see the notes after them.", "structure": {"cell": {"a": 5.114, "c": 9.011}, "sites": [["Mn", "2b", 0, 0, 0], ["Rh", "2c", "1/3", "2/3", 0.25], ["Te", "2d", "2/3", "1/3", 0.25], ["O", "12i", 0.0075, 0.3564, 0.6321]], "relaxed_in": "r²SCAN+U (U = 1.7 eV on Mn)", "starting_structure": "a calculated one from the Alexandria database"}, "values": {"magnetic_order": "ferrimagnetic", "kind_of_order_is_decided_in_this_method": true, "net_moment_μB_per_formula_unit": 4.0, "magnetisation_T": 0.46, "site_moments_μB": {"Mn": 4.11, "Rh": -0.31, "O": -0.04}, "spin_polarisation_at_fermi_level_percent": 100, "whole_band_gap_of_the_insulating_spin_eV": 2.68, "with_spin_orbit": {"sizes_of_spin_moments_μB": {"Mn": 4.11, "Rh": 0.3}, "net_spin_moment_μB_per_formula_unit": 4.01}, "without_it_on_the_same_k_points": {"sizes_of_spin_moments_μB": {"Mn": 4.11, "Rh": 0.31}, "net_spin_moment_μB_per_formula_unit": 4.0}, "list_of_orders": [{"order": "parallel spins on Mn with Rh opposed", "energy_meV_per_magnetic_atom": 0}, {"order": "spins opposed in none of the Mn–Mn pairs at 4.51 Å and 2/3 at 5.11 Å", "energy_meV_per_magnetic_atom": 74}, {"order": "spins opposed in all of the Mn–Mn pairs at 4.51 Å and 2/3 at 5.11 Å", "energy_meV_per_magnetic_atom": 86}, {"order": "spins opposed in all of the Mn–Mn pairs at 4.51 Å and none at 5.11 Å", "energy_meV_per_magnetic_atom": 119}]}, "ground_state": {"method": "r²SCAN+U", "program": "dft", "energy_above_hull_meV_per_atom": 33}, "notes_on_the_results": {"notes": ["By their coarse meshes of k-points, the list's energies can be several meV off.", "This is the lowest state found from 20 collinear starts. The list's distances and energies, per Mn, are from rougher runs with fewer k-points, on one structure close to the final one. With the two compared states relaxed and with the full k-points, the best other state whose large spins aren't parallel (spins opposed in none of the pairs at 4.51 Å and 1/3 at 5.11 Å) lies 33 meV per Mn higher.", "The electrons with a U may settle in several states, and this is the lowest that a search found in this cell.", "It is a half-metal, with its gap in the minority spin.", "The crystal comes out as a metal with its U, which suits insulators: a U favours moments, and an order of charges or orbitals that would open a gap can be missed."]}}